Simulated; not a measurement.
{"formula": "N2S4O2", "space_group": "P-1", "property": "refractive index and optical absorption", "method": {"name": "r²SCAN+rVV10 by independent particles, moved to HSE06's gap, without excitons, local fields, phonons or spin–orbit coupling", "program": "dft", "known_error": "In our tests on three crystals of molecules or rare-gas atoms the refractive index was 6 to 9% too high, partly because their relaxed cells are denser than the measured ones."}, "notes": ["Local fields, which are strong in a molecule or a molecular ion, would lower the index most along its bonds, and can halve the birefringence.", "The onsets rest on HSE06's gap, which is too narrow in such crystals, and leave out excitons, which lower a real edge and so take back much of that error, or reverse it. In our two tests, that gap lay 0.3 and 0.4 eV above the measured edge of absorption.", "Coordinates of k are in the reciprocal axes of the conventional cell.", "The remaining notes are on the crystal's structure and ground state.", "In a crystal of molecules, the gap in r²SCAN+rVV10 was typically 35 to 45% narrower than by G₀W₀ in our tests."], "values": {"refractive_index_at_long_wavelengths": 2.07, "electronic_permittivity": 4.3, "refractive_index_at_589_nm": 2.21, "refractive_index_at_589_nm_by_polarisation": {"at 9° from a": 1.8, "at 49° from c": 1.94, "at 31° from b": 2.77}, "birefringence_at_long_wavelengths": 0.759, "birefringence_at_589_nm": 0.967, "abbe_number": 8.8, "onset_of_direct_absorption_at_1_per_μm_eV": 3.29, "onset_above_band_gap_eV": 0.42, "onset_of_direct_absorption_at_10_per_μm_eV": 3.4, "direct_absorption_at_589_nm_per_μm": 0, "efficiency_of_an_ideal_solar_cell_0.5_μm_thick_by_direct_absorption_percent": 2.0}, "structure": {"cell": {"a": 4.067, "b": 7.715, "c": 10.22, "alpha": 111.4, "beta": 92.95, "gamma": 101.88}, "sites": [["N", "2i", 0.1452, 0.1796, 0.221], ["N", "2i", 0.2207, 0.8501, 0.3714], ["S", "2i", -0.0065, 0.7925, 0.2144], ["S", "2i", 0.1185, 0.7515, 0.4749], ["S", "2i", 0.2711, 0.9783, 0.1396], ["S", "2i", 0.2596, 0.3605, 0.1887], ["O", "2i", 0.1952, 0.4018, 0.5716], ["O", "2i", 0.4854, 0.3512, 0.0801]], "relaxed_in": "r²SCAN+rVV10", "starting_structure": "a calculated one from the Materials Project"}, "ground_state": {"method": "r²SCAN+rVV10", "program": "dft", "energy_above_hull_meV_per_atom": 298, "magnetic_order": "none"}, "notes_on_the_results": {"notes": ["Every transition is moved up by 0.80 eV, which makes the least direct gap 3.28 eV, as in HSE06. The band gap in HSE06 is 2.87 eV, and without phonons nothing is absorbed between the two.", "The transition across r²SCAN+rVV10's least direct gap, at a point near k = (0.09, −0.36, 0.41), is weak: its Kane energy 2|p|²/m is 0.11 eV, as a mean over polarisations. No transition at that point up to 3.0 eV higher has a mean Kane energy of 1 eV.", "Some polarisation reaches 1 per μm at 3.28 eV, and at 3.44 eV all of them do, a spread of 0.16 eV. The first polarisation lies nearly perpendicular to the ab plane and the last perpendicular to the bc plane, 79° apart.", "Up to 10 eV, the mean ε₂, smoothed by 0.1 eV, has peaks of 10 at 3.8 eV, 4.0 at 6.6 eV, 3.5 at 7.9 eV and 3.6 at 8.5 eV.", "Sunlight (AM1.5G) offers 2.6 mA/cm² above the band gap of 2.87 eV, of which a film 500 nm thick on a mirror, with no reflection at its front, absorbs 0.8 by direct transitions. With only the radiative loss of a perfect absorber with that gap, a film's efficiency would be 2.0%. With so indirect a gap a real film also absorbs with a phonon's help, as silicon does, and could be far more efficient."]}, "run_times": {"this_property": ["HSE06 single point with band energies (16 atoms, 48 k-points, bands at 5 k-points): 20 s on 16 vCPUs (AMD EPYC).", "r²SCAN+rVV10 single point with independent-particle optics (16 atoms, 80 k-points, 40-point k-mesh for the optics, 104 bands, k·p interpolation between the k-points): 40 s on 16 vCPUs (Intel Xeon).", "r²SCAN+rVV10 single point with independent-particle optics (16 atoms, 80 k-points, 1 k-point for the optics, 25 empty bands): 16 s on 16 vCPUs (Intel Xeon).", "Together these used 20 vCPU-minutes."]}}